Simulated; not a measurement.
{"formula": "K3PdH5", "space_group": "P4/mbm", "property": "relaxed structure and formation energy", "method": {"name": "r²SCAN", "program": "dft", "known_error": "On compounds other than oxides and halides in our tests, it missed measured formation enthalpies by 0.06 eV per atom and volumes by 1.6% on average. Its competing phases and elements may have used one too. Put on one zero, their energies agreed within 0.13 meV per atom in nine of ten, but about one magnetic run in fifty ended in another state."}, "notes": ["A learned potential took the relaxation's first steps, and DFT finished it. No distortion of lower symmetry was looked for, except any that an order of spins or orbitals brings, so the crystal may be unstable against one.", "The hull is built from a list of measured and predicted phases of these elements, in the same method. Most of those were relaxed by a learned potential and then loosely by DFT, which in a few left the potential's cell as it was.", "In our tests the cohesive energies of 22 transition metals missed by 0.4 eV per atom on average, and a compound carries its elements' errors in proportion.", "The formation energy leaves out zero-point energy, which matters with so much hydrogen.", "A label such as K1 counts that element's sites, in the structure's order.", "The formation energy is relative to bcc K, fcc Pd (ferromagnetic in r²SCAN, unlike the real metal; the moments lower it by about 10 meV per atom) and H₂ molecules.", "Our list of phases has no other structure of this formula, so none was compared.", "The gap in r²SCAN is typically 20 to 30% too narrow, by our tests."], "values": {"formation_energy_eV_per_atom": -0.343, "energy_above_hull_meV_per_atom": 0, "cohesive_energy_eV_per_atom": 2.38, "band_gap_eV": 3.33, "gap_is_direct": true, "least_direct_gap_eV": 3.33, "density_g_per_cm3": 2.43, "volume_Å3_per_atom": 17.36, "magnetic_order": "none", "dimensions_of_bonding": 3, "is_polar": false, "nearest_neighbours_Å": {"Pd–H": 1.64, "K–H": 2.69}, "neighbours": {"K1": "10 H (2 at 2.89 and 8 at 3.18 Å)", "K2": "8 H (2 at 2.69, 2 at 2.74 and 4 at 2.84 Å)", "Pd": "4 H at 1.64 Å [PdH₄ square]", "H1": "6 K (4 at 2.69 and 2 at 2.89 Å)", "H2": "1 Pd at 1.64 Å and 5 K (1 at 2.74, 2 at 2.84 and 2 at 3.18 Å)"}, "shortest_distances_of_other_pairs_Å": {"K–Pd": 3.46, "K–K": 3.8}, "lowest_mixture_of_other_formulas": [{"formula": "K2PdH4", "space_group": "I4/mmm", "share_of_atoms": 0.778, "formation_energy_eV_per_atom": -0.357, "structure_is_from": "the Materials Project"}, {"formula": "KH", "space_group": "Fm-3m", "share_of_atoms": 0.222, "formation_energy_eV_per_atom": -0.292, "structure_is_from": "the Materials Project"}], "energy_above_that_mixture_meV_per_atom": 0}, "measured": ["Measured at an unlisted temperature: a = 7.432 Å and c = 5.811 Å (Bronger and Auffermann, Journal of Alloys and Compounds 187, 81, 1992; COD 1539869). That crystal had deuterium in place of hydrogen. The relaxed volume is 2.7% smaller. In the measured cell, the relaxed fractional coordinates put every atom within 0.06 Å of its measured place.", "Measured: volume 17.83 Å³/atom (diffraction)."], "structure": {"cell": {"a": 7.347, "c": 5.788}, "sites": [["K", "2a", 0, 0, 0], ["K", "4h", 0.1833, 0.6833, 0.5], ["Pd", "2d", 0, 0.5, 0], ["H", "2b", 0, 0, 0.5], ["H", "8k", 0.3869, 0.8869, 0.1987]], "relaxed_in": "r²SCAN", "before_relaxation": {"source": "a measured one, of the deuterated compound, from the Crystallography Open Database", "space_group": "P4/mbm", "cell": {"a": 7.432, "c": 5.811}, "sites": [["K", "2a", 0, 0, 0], ["K", "4h", 0.178, 0.678, 0.5], ["Pd", "2d", 0, 0.5, 0], ["H", "2b", 0, 0, 0.5], ["H", "8k", 0.386, 0.886, 0.189]]}}, "notes_on_the_results": {"notes": ["The relaxed crystal is itself among the listed phases, one from the Materials Project, and the Materials Project or the COD lists a sample in its space group.", "No moments survive from a start with parallel spins.", "The band gap is direct, at Z."]}, "run_times": {"relaxation_and_ground_state": ["r²SCAN single point, 2 runs (18 atoms): 12 s (36 k-points, spin-polarised) and 12 s (175 k-points) on 4 vCPUs (AMD EPYC).", "r²SCAN relaxation (18 atoms, 36 k-points, 4 steps): 10 s on 4 vCPUs (AMD EPYC).", "r²SCAN single point with band energies (18 atoms, 36 k-points, bands at 39 k-points): 6 s on 16 vCPUs (AMD EPYC).", "r²SCAN single point with band energies, 2 runs (18 atoms, 36 k-points): 8 s (bands at 11 k-points) and 9 s (bands at 6 k-points) on 4 vCPUs (AMD EPYC).", "Together these used 5.0 vCPU-minutes."]}}